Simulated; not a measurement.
{"formula": "RuSi4P4", "space_group": "P1", "property": "electronic permittivity and Born charges", "method": {"name": "HSE06 perturbation theory, with the ions held, on the structure from r²SCAN", "program": "dft", "known_error": "In our tests of HSE06 on 19 crystals without moments, the electronic permittivity was typically 2% from the measured one, and at worst 35% too low."}, "notes": ["The indices and the reflectance, at normal incidence, hold well below the gap and above the vibrations, and the polarisability is by Clausius and Mossotti's relation. A single permittivity is a mean over directions, and the single index and the reflectance follow from the mean electronic permittivity. The principal indices are listed lowest first, and the birefringence is their spread.", "Tensors have x along a and y in the plane of a and b, and a Born tensor is that of the atom at its site's listed position, with a row for each direction of the field. An element's sites are numbered in the structure's order.", "The structure's stability wasn't tested in HSE06.", "The remaining notes are on the crystal's structure and ground state.", "The gap in r²SCAN is typically 20 to 30% too narrow, by our tests."], "structure": {"cell": {"a": 4.952, "b": 5.652, "c": 6.18, "alpha": 85.5, "beta": 68.25, "gamma": 70.65}, "sites": [["Ru", "1a", 0, 0, 0], ["Si", "1a", 0.2373, 0.3456, 0.4334], ["Si", "1a", 0.3598, 0.5967, 0.8813], ["Si", "1a", 0.6712, 0.777, 0.2267], ["Si", "1a", 0.8451, 0.974, 0.6901], ["P", "1a", 0.1609, 0.0181, 0.3198], ["P", "1a", 0.3424, 0.2296, 0.7593], ["P", "1a", 0.6209, 0.4132, 0.1237], ["P", "1a", 0.7676, 0.6446, 0.5643]], "relaxed_in": "r²SCAN", "starting_structure": "a calculated one from the Materials Project"}, "values": {"electronic_permittivity": 12.5, "refractive_index": 3.53, "principal_refractive_indices": [3.489, 3.536, 3.579], "birefringence": 0.09, "reflectance_below_the_gap": 0.312, "electronic_polarisability_Å3_per_formula_unit": 28.7, "electronic_permittivity_tensor": [[12.5, 0, -0.3], [0, 12.5, 0.1], [-0.3, 0.1, 12.5]], "born_charges_e": [{"site": "Ru", "mean": -5.2, "tensor": [[-5.63, 0.85, 0.56], [0.74, -4.44, -0.12], [0.34, 0.03, -5.53]]}, {"site": "Si1", "mean": 1.69, "tensor": [[1.54, -0.27, -0.05], [-0.17, 1.79, 0.07], [-0.33, 0.37, 1.74]]}, {"site": "Si2", "mean": 2.32, "tensor": [[2.29, -0.08, -0.39], [0.09, 2.27, 0.08], [-0.14, 0, 2.4]]}, {"site": "Si3", "mean": 2.3, "tensor": [[2.42, 0.05, 0.34], [-0.04, 2.25, -0.27], [0.11, -0.32, 2.22]]}, {"site": "Si4", "mean": 2.24, "tensor": [[2.46, 0, -0.27], [-0.16, 1.89, 0.19], [0.07, 0.13, 2.36]]}, {"site": "P1", "mean": -0.58, "tensor": [[-0.53, -0.2, 0.33], [-0.19, -0.73, -0.01], [0.34, -0.38, -0.47]]}, {"site": "P2", "mean": -0.6, "tensor": [[-0.61, -0.04, -0.34], [0.04, -0.75, -0.22], [-0.19, -0.11, -0.43]]}, {"site": "P3", "mean": -0.48, "tensor": [[-0.27, -0.32, -0.24], [-0.38, -0.68, 0.29], [-0.2, 0.14, -0.49]]}, {"site": "P4", "mean": -1.7, "tensor": [[-1.68, -0.01, 0.06], [0.08, -1.6, 0.01], [0.01, 0.13, -1.81]]}]}, "ground_state": {"method": "r²SCAN", "program": "dft", "energy_above_hull_meV_per_atom": 0, "magnetic_order": "none"}, "run_times": {"this_property": ["HSE06 single point (9 atoms, 36 k-points): 29 s on 16 vCPUs (Intel Xeon).", "HSE06 DFPT permittivity and Born charges with their ground state (9 atoms, 36 k-points, 288-point k-mesh for the field's response in a reduced basis, 18-point k-mesh for the exact exchange in that response): 16 min on 32 vCPUs (Intel Xeon).", "Together these used 8.4 vCPU-hours."]}}